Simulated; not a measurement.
{"formula": "Li4Ba3As4", "space_group": "Immm", "property": "effective masses", "method": {"name": "r²SCAN without spin–orbit coupling or phonons, as the bare bands' conductivity masses, averaged over each edge's carriers at 300 K", "program": "The DFT code and BoltzTraP2 26.3.1"}, "notes": ["A carrier's mass is the harmonic mean over directions.", "The distance to the next band is the least at one k-point, among the states within 0.1 eV of the edge.", "Values are capped at 50 mₑ. A heavier mass is only rough, and the interpolation's noise can make it far too light.", "Coordinates of k are in the reciprocal axes of the conventional cell."], "caution": "Some of these results are doubtful; see the notes after them.", "values": {"electron_mass_mₑ": 0.46, "electron_masses_by_direction_mₑ": {"along b": 0.2, "along a": 0.65, "along c": "over 50"}, "electron_density_of_states_mass_mₑ": 1.4, "effective_density_of_conduction_states_at_300_K_per_cm3": 4.2e+19, "conduction_bottom_at": "near k = (0, 0.49, 0.15)", "distance_to_the_next_conduction_band_eV": 1.0, "hole_mass_mₑ": 0.43, "hole_masses_by_direction_mₑ": {"along b": 0.25, "along a": 0.36, "along c": 3.8}, "hole_density_of_states_mass_mₑ": 0.67, "effective_density_of_valence_states_at_300_K_per_cm3": 1.4e+19, "valence_top_at": "zone-boundary point k = (0, 0, 1)", "distance_to_the_next_valence_band_eV": 0.1}, "structure": {"cell": {"a": 4.717, "b": 7.209, "c": 15.751}, "sites": [["Li", "8l", 0, 0.3051, 0.3216], ["Ba", "2a", 0, 0, 0], ["Ba", "4j", 0.5, 0, 0.3689], ["As", "4h", 0, 0.1724, 0.5], ["As", "4i", 0, 0, 0.2127]], "relaxed_in": "r²SCAN", "starting_structure": "a measured one from the Crystallography Open Database"}, "ground_state": {"method": "r²SCAN", "program": "dft", "energy_above_hull_meV_per_atom": 0, "magnetic_order": "none"}, "notes_on_the_results": {"notes": ["Electrons, whose edge lies at a point near k = (0, 0.49, 0.15): 0.20 mₑ along b, 0.65 along a and 57 along c, with a harmonic mean of 0.46. Their density-of-states mass, with all bands and valleys, is 1.42 mₑ. At the edge's own wavevector, the next band lies 1.17 eV higher. Among the states within 0.1 eV of the edge, that vertical distance falls to about 1.00 eV.", "The gap of these bands, 0.25 eV, is well under HSE06's with spin–orbit coupling, 0.53, so a light band's mass is probably too light.", "The remaining notes are on the crystal's structure and ground state.", "In r²SCAN, a gap as narrow as this crystal's is often half the real one, or less."], "on_the_method": {"known_error": "These bands' gap is far from HSE06's, which our tests don't cover, and a light band's mass can then be off by a factor of two or more."}}, "run_times": {"this_property": ["r²SCAN single point with band energies, 2 runs (11 atoms, 96 k-points): 9 s (bands at 1 k-point) and 23 s (bands at 42 k-points) on 4 vCPUs (AMD EPYC).", "r²SCAN single point with band energies, 5 runs (11 atoms, 96 k-points): from 10 s (bands at 132 k-points) to 23 s (bands at 320 k-points) on 16 vCPUs (AMD EPYC), summing to 85 s.", "BoltzTraP2, band interpolation and Boltzmann transport (11 atoms, 4 bands, 650 irreducible k-points): 13 s on 4 vCPUs (AMD EPYC).", "Together these used 26 vCPU-minutes."]}}